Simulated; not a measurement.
{"formula": "PrZn3", "space_group": "Pnma", "property": "electron–phonon coupling and superconductivity", "method": {"name": "Harmonic phonons and their coupling to the electrons by linear response in r²SCAN, without spin–orbit coupling, and then the isotropic Eliashberg equations, with an assumed μ* of 0.13, the conventional value (arXiv:cond-mat/9604124), which we take at the phonons' root mean square energy", "program": "our DFT code", "known_error": "In our tests on 39 superconductors it gave 0.3 to 5.5 times the measured transition temperature, and typically 1.3 times, on 20 its λ was typically 1.5 times the value inferred from experiment, and a few metals that hardly superconduct, or don't, got transitions of up to 12 K, but no crystal in those tests has 4f moments."}, "notes": ["The mesh of phonons stands for a supercell 11 Å wide. The electrons' smearing of 0.4 eV, with which the phonons were calculated, can hide a weak charge-density wave. For the sums over the Fermi surface, the phonons and their coupling were interpolated onto a much denser mesh.", "The 4f moments of Pr, which would break the pairs and could remove any transition, are left out.", "Our own script gets the gap at 0 K, which is Δ and not 2Δ, from the isotropic transition by Mitrović's fit, the coherence length from that gap, and the penetration depth from λ and the plasma energy, as means over directions for a crystal without defects.", "The remaining notes are on the crystal's structure and ground state.", "Pr is calculated as trivalent, with its 4f electrons held in the core, so their moment and levels are left out. Its PAW file is pslibrary's, regenerated with an added f projector that was set by agreement with VASP."], "values": {"electron_phonon_coupling_lambda": 0.82, "lambda_by_the_element_that_moves": {"Pr": 0.28, "Zn": 0.55}, "three_lowest_branches_share_of_lambda_percent": 20, "most_strongly_coupled_share_of_the_zone_that_gives_half_of_lambda_percent": 46, "superconducting_temperature_without_4f_moments_K": 4.2, "superconducting_temperature_at_other_mu_star_without_4f_moments_K": {"0.10": 5.4, "0.16": 3.2}, "superconducting_temperature_anisotropic_without_4f_moments_K": 4.5, "superconducting_temperature_by_mcmillans_formula_without_4f_moments_K": 4.5, "superconducting_temperature_by_allen_and_dynes_formula_without_4f_moments_K": 4.7, "superconducting_gap_without_4f_moments_meV": 0.68, "gap_spread_without_4f_moments_percent": 14, "london_penetration_depth_without_4f_moments_nm": 82, "coherence_length_without_4f_moments_nm": 59, "sommerfeld_coefficient_with_phonon_enhancement_mJ_per_K2_per_mol_of_formula_units": 11, "states_of_both_spins_at_fermi_level_per_eV_per_atom": 0.65, "plasma_energy_eV": 3.2, "root_mean_square_fermi_speed_1e6_m_per_s": 0.35, "coupling_weighted_logarithmic_mean_phonon_energy_meV": 9.6, "coupling_weighted_root_mean_square_phonon_energy_meV": 12, "lambda_times_mean_square_phonon_energy_meV2": 110, "phonon_energy_below_which_half_of_lambda_lies_meV": 9.6, "highest_phonon_energy_meV": 25}, "structure": {"cell": {"a": 6.709, "b": 4.534, "c": 10.319}, "sites": [["Pr", "4c", 0.2216, 0.25, 0.1508], ["Zn", "4c", 0.0918, 0.25, 0.8517], ["Zn", "4c", 0.2663, 0.25, 0.4501], ["Zn", "4c", 0.4645, 0.25, 0.8875]], "relaxed_in": "r²SCAN", "starting_structure": "a calculated one from the Materials Project"}, "ground_state": {"method": "r²SCAN", "program": "our DFT code", "energy_above_hull_meV_per_atom": 15, "magnetic_order_without_4f_moments": "none"}, "notes_on_the_results": {"notes": ["The anisotropic transition temperature is from equations that let the gap vary over the Fermi surface, and follow the density of states away from the Fermi level. At a quarter of that temperature, the middle 90% of the states at the Fermi level have gaps of 0.67 to 0.77 meV, a spread of 14% of their mean.", "With an eighth of the points on the mesh for the Fermi surface, λ comes out within 1%, and the transition within 0.1 K. The full mesh's density of states is within 3% of the converged one. The phonons' own mesh wasn't refined. At q = (0, 0, 0.5), q = (0, 0.5, 0.5), q = (0.5, 0, 0), q = (0.5, 0, 0.5), q = (0.5, 0.5, 0) and q = (0.5, 0.5, 0.5) in the reciprocal axes of the cell that is given, where a distortion would double the primitive cell, the phonons are merely interpolated, so an instability there could be missed."]}, "run_times": {"this_property": ["Our DFT code, r²SCAN single point (16 atoms, 36 k-points): 11 s on 4 vCPUs (Intel Xeon).", "Our DFT code, r²SCAN single point (16 atoms, 288 k-points): 19 s on 16 vCPUs (Intel Xeon).", "Our DFT code, r²SCAN relaxation (16 atoms, 126 k-points, 5 steps): 20 s on 16 vCPUs (Intel Xeon).", "Our DFT code, r²SCAN DFPT electron–phonon coupling with its ground state, Boltzmann resistivity and Eliashberg equations (16 atoms, 108 k-points, 4-point q-mesh, 2,048-point fine k- and q-mesh): 3.1 h on 60 vCPUs (Intel Xeon).", "Together these used 189 vCPU-hours."]}}